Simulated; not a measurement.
{"formula": "Ba2TaAs3", "space_group": "Cmcm", "property": "band gap", "method": {"name": "HSE06, without phonons or spin–orbit coupling, but for the values that name the coupling", "program": "dft", "known_error": "In our tests HSE06 closed several narrow gaps, of up to 0.3 eV, and an optical one of 0.75 eV. A zero can also be false where the real crystal has a lower symmetry."}, "structure": {"cell": {"a": 12.879, "b": 9.134, "c": 5.756}, "sites": [["Ba", "8g", 0.1458, 0.1691, 0.25], ["Ta", "4c", 0, 0.5843, 0.25], ["As", "4c", 0, 0.8534, 0.25], ["As", "8e", 0.3442, 0, 0]], "relaxed_in": "r²SCAN+rVV10", "starting_structure": "a guess, made by putting other elements into another crystal's structure, and relaxing or resizing it with learned potentials"}, "values": {"band_gap_eV": 0.0, "band_gap_with_spin_orbit_eV": 0.0}, "ground_state": {"method": "r²SCAN+rVV10", "program": "dft", "energy_above_hull_meV_per_atom": 0, "band_gap_eV": 0.0, "band_gap_with_spin_orbit_eV": 0.0, "magnetic_order": "none"}, "notes_on_the_results": {"notes": ["When HSE06 is made self-consistent with spin–orbit coupling, there is still no gap."]}, "run_times": {"this_property": ["HSE06 single point with band energies (12 atoms, 54 k-points, bands at 8 k-points): 6.8 min on 16 vCPUs (AMD EPYC).", "r²SCAN+SOC single point with band energies (12 atoms, 90 k-points, with a search for the band edges over many further k-points): 2.4 min on 16 vCPUs (AMD EPYC).", "HSE06+SOC single point with band energies (12 atoms, 54 k-points, bands at 4 k-points): 1.8 h on 16 vCPUs (AMD EPYC).", "r²SCAN single point (12 atoms, 32 k-points): 12 s on 4 vCPUs (AMD EPYC).", "r²SCAN single point (12 atoms, 288 k-points): 11 s on 16 vCPUs (AMD EPYC).", "r²SCAN single point with band energies (12 atoms, 175 k-points, bands at 137 k-points): 22 s on 16 vCPUs (AMD EPYC).", "Together these used 32 vCPU-hours."]}}